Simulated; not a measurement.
{"formula": "GdYbCd2", "space_group": "Fm-3m", "property": "Bader charges", "method": {"name": "r²SCAN, with Bader's analysis of the density", "program": "our DFT code", "known_error": "In our tests on over 100 crystals, our DFT code's and VASP's mean charges of an element differed by 0.01 e in the median, and by about 0.3 e at most, in perchlorates, where our DFT code's match a calculation with all the electrons."}, "notes": ["A Bader charge is not an oxidation state: in a salt it's usually smaller, and in an alloy it also counts how the atoms share the space.", "Our own script averages the atoms' charges, and gives any maximum of the density on a bond between two like atoms of a non-metal or metalloid to those atoms.", "Electrons between the atoms, as in an electride, count as an atom's unless the density has a maximum there.", "The values leave out spin–orbit coupling.", "The remaining notes are on the crystal's structure and ground state.", "r²SCAN binds trivalent Yb too weakly, by about 0.6 eV for each Yb atom beyond its usual error, and divalent YbCl₂ by 0.4, in our tests against measurement. It also puts Yb's filled 4f levels too high, which narrows the gap of a compound of divalent Yb or closes it.", "r²SCAN can choose the wrong magnetic order in a metal."], "caution": "The crystal's structure or ground state is in some doubt; see the notes after the results.", "structure": {"cell": {"a": 7.51}, "sites": [["Gd", "4a", 0, 0, 0], ["Yb", "4b", 0.5, 0.5, 0.5], ["Cd", "8c", 0.25, 0.25, 0.25]], "relaxed_in": "r²SCAN", "starting_structure": "a calculated one from the Alexandria database"}, "values": {"mean_charges_e": {"Gd": 1.26, "Yb": 1.25, "Cd": -1.26}, "mean_basin_volumes_Å3": {"Gd": 21.8, "Yb": 18.9, "Cd": 32.6}}, "ground_state": {"method": "r²SCAN", "program": "our DFT code", "energy_above_hull_meV_per_atom": 5, "magnetic_order": "antiferromagnetic"}, "notes_on_the_results": {"notes": ["The remaining notes are on the crystal's structure and ground state.", "Spin–orbit coupling takes the ground state's density of states at the Fermi level from 0.80 to 1.43 per eV per atom. So large a change may come from a sharp peak, and is then unreliable."]}, "run_times": {"this_property": ["Our DFT code, r²SCAN single point with Bader charges (8 atoms, 400 k-points, spin-polarised): 59 s on 4 vCPUs (Intel Xeon)."]}}